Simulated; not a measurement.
{"formula": "NaTl2SbCl6", "space_group": "P2_1/c", "property": "refractive index and optical absorption", "method": {"name": "r²SCAN+rVV10 by independent particles, moved to HSE06's gap, without excitons, local fields, phonons or spin–orbit coupling", "program": "dft", "known_error": "In our tests on 54 crystals with direct gaps over 1.2 eV, it missed the refractive index measured below the gap by 3% on average, while Abbe numbers were about a quarter too high, and absorption near the edge was often only half the measured."}, "notes": ["The onsets share the error of HSE06's gap. In our tests on ten halides of Tl or Pb, HSE06 without spin–orbit coupling missed the measured gap by 0.3 eV on average, either way.", "In our tests on five halides of Tl or Pb, HSE06's gap with the coupling was 0.4 to 1.0 eV narrower than the measured one.", "Coordinates of k are in the reciprocal axes of the conventional cell.", "The remaining notes are on the crystal's structure and ground state.", "Without spin–orbit coupling, the gap in r²SCAN+rVV10 of a halide of Tl or Pb is typically about 10% too narrow.", "With spin–orbit coupling a gap in r²SCAN+rVV10 is usually too narrow, so it needn't be nearer the real one than the gap without."], "caution": "Some of these results are doubtful; see the notes after them.", "structure": {"cell": {"a": 7.057, "b": 7.611, "c": 12.543, "beta": 123.6}, "sites": [["Na", "2a", 0, 0, 0], ["Tl", "4e", 0.2225, 0.078, 0.7505], ["Sb", "2d", 0.5, 0, 0.5], ["Cl", "4e", 0.1466, 0.1867, 0.4579], ["Cl", "4e", 0.2768, 0.7001, 0.4583], ["Cl", "4e", 0.3425, 0.0143, 0.2531]], "relaxed_in": "r²SCAN+rVV10", "starting_structure": "a calculated one from the Open Quantum Materials Database"}, "values": {"refractive_index_at_long_wavelengths": 2.04, "electronic_permittivity": 4.15, "refractive_index_at_589_nm": 2.12, "refractive_index_at_589_nm_by_polarisation": {"at 22° from a": 2.11, "at 55° from c": 2.12, "along b": 2.13}, "birefringence_at_long_wavelengths": 0.017, "birefringence_at_589_nm": 0.02, "abbe_number": 18, "onset_of_direct_absorption_at_1_per_μm_eV": 4.1, "onset_above_band_gap_eV": 0.15, "onset_of_direct_absorption_at_10_per_μm_eV": 4.23, "direct_absorption_at_589_nm_per_μm": 0, "efficiency_of_an_ideal_solar_cell_0.5_μm_thick_by_direct_absorption_percent": 0.0}, "ground_state": {"method": "r²SCAN+rVV10", "program": "dft", "energy_above_hull_meV_per_atom": 18, "magnetic_order": "none"}, "notes_on_the_results": {"notes": ["Every transition is moved up by 0.54 eV, which makes the least direct gap 4.08 eV, as in HSE06. The band gap in HSE06 is 3.94 eV, and without phonons nothing is absorbed between the two.", "The transition across r²SCAN+rVV10's least direct gap, at the zone-boundary point k = (0.5, 0, 0), is allowed: its Kane energy 2|p|²/m is 1.24 eV, as a mean over polarisations. Another strong transition lies only 0.08 eV higher, and isn't counted.", "The polarisations' onsets lie close together: their spread, from where one reaches 1 per μm to where all do, is 0.07 eV.", "Up to 11 eV, the mean ε₂, smoothed by 0.1 eV, has peaks of 5.2 at 4.7 eV and 9.0 at 6.7 eV.", "Spin–orbit coupling, which is left out, narrows the least direct gap by 0.18 eV, and may move the onsets by as much."]}, "run_times": {"this_property": ["HSE06 single point with band energies (20 atoms, 12 k-points, bands at 8 k-points): 17 s on 16 vCPUs (AMD EPYC).", "r²SCAN+rVV10 single point with independent-particle optics (20 atoms, 36 k-points, 18-point k-mesh for the optics, 192 bands, k·p interpolation between the k-points): 49 s on 16 vCPUs (Intel Xeon).", "r²SCAN+rVV10 single point with independent-particle optics (20 atoms, 36 k-points, 1 k-point for the optics, 49 empty bands): 27 s on 16 vCPUs (Intel Xeon).", "Together these used 25 vCPU-minutes."]}}